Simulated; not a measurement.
{"formula": "PtCu7", "space_group": "Fm-3m", "property": "phonon spectrum", "method": {"name": "harmonic phonons by finite displacements in r²SCAN", "program": "The DFT code for the forces and phonopy 4.13 for the interpolation, with our own scripts for the force constants and sums", "known_error": "In our tests on crystals that r²SCAN makes metals without moments, the entropy at 298 K was typically 2% from the measured one and at worst 13% too low (13 crystals), the highest optical frequency at Γ, without any longitudinal shift, typically 4% and at worst 14% (14), and the zone's boundary wasn't tested."}, "notes": ["The force constants are from frozen waves at 6 distinct wavevectors, on a superlattice that is at least 14 Å across.", "The electrons are smeared by 0.15 eV, which weakens any anomaly that comes from the Fermi surface.", "The sums over the modes are given whether or not the crystal survives to each temperature, and leave out anharmonicity, thermal expansion and the electrons' part.", "The k-points can move a metal's low modes far: in our tests a denser mesh raised one by half in one metal, and made a large imaginary one real in another.", "An instability that the Fermi surface causes between the calculated wavevectors could be missed, as could a weak one to a uniform strain.", "The Debye temperature is that of a Debye spectrum with the same mean frequency, and can lie far from the usual one, which rests on the sound waves.", "The dispersion's lines are in the reciprocal axes of the conventional cell, and run from Γ up to the wave that doubles the primitive cell. A point with * is interpolated, which is least sure for the lowest branches, and can make a real mode imaginary.", "The values leave out spin–orbit coupling."], "structure": {"cell": {"a": 7.275}, "sites": [["Pt", "4a", 0, 0, 0], ["Cu", "4b", 0.5, 0.5, 0.5], ["Cu", "24d", 0, 0.25, 0.25]], "relaxed_in": "r²SCAN", "starting_structure": "a calculated one from the Alexandria database"}, "values": {"has_imaginary_modes": false, "highest_frequency_cm-1": 264, "optical_frequencies_at_gamma_cm-1": [96, 96, 96, 107, 107, 128, 128, 128, 158, 158, 158, 186, 186, 186, 227, 227, 227, 230, 264, 264, 264], "frequencies_at_zone_boundary_cm-1": {"L": [69, 69, 82, 82, 126, 126, 135, 140, 141, 141, 156, 156, 159, 169, 181, 188, 200, 200, 213, 215, 215, 242, 248, 248], "X": [96, 96, 107, 113, 113, 121, 121, 125, 138, 158, 159, 167, 173, 173, 180, 195, 195, 199, 199, 218, 218, 231, 231, 242]}, "dispersion_cm-1": {"(ζ, 0, 0)": {"ζ = 0": [0, 0, 0, 96, 96, 96, 107, 107, 128, 128, 128, 158, 158, 158, 186, 186, 186, 227, 227, 227, 230, 264, 264, 264], "ζ = 1/4*": [33, 33, 51, 98, 98, 104, 107, 114, 127, 130, 130, 158, 158, 158, 189, 189, 190, 224, 224, 224, 227, 261, 261, 261], "ζ = 1/2": [63, 63, 97, 101, 101, 107, 121, 126, 130, 136, 136, 156, 156, 157, 195, 196, 196, 214, 216, 216, 219, 253, 253, 255], "ζ = 3/4*": [88, 88, 104, 104, 107, 125, 130, 132, 132, 143, 149, 157, 164, 164, 198, 199, 202, 202, 207, 210, 210, 241, 241, 246], "ζ = 1": [96, 96, 107, 113, 113, 121, 121, 125, 138, 158, 159, 167, 173, 173, 180, 195, 195, 199, 199, 218, 218, 231, 231, 242]}, "(ζ, ζ, 0)": {"ζ = 0": [0, 0, 0, 96, 96, 96, 107, 107, 128, 128, 128, 158, 158, 158, 186, 186, 186, 227, 227, 227, 230, 264, 264, 264], "ζ = 1/4*": [30, 47, 78, 98, 99, 109, 112, 114, 130, 131, 135, 155, 158, 160, 188, 191, 195, 221, 221, 222, 224, 258, 258, 260], "ζ = 1/2": [57, 91, 101, 105, 115, 118, 127, 132, 134, 143, 147, 155, 157, 170, 187, 201, 202, 206, 211, 211, 211, 244, 245, 249], "ζ = 3/4*": [81, 105, 112, 114, 119, 120, 125, 126, 132, 143, 157, 169, 179, 180, 186, 189, 191, 196, 204, 213, 224, 226, 237, 240], "ζ = 1": [96, 96, 107, 113, 113, 121, 121, 125, 138, 158, 159, 167, 173, 173, 180, 195, 195, 199, 199, 218, 218, 231, 231, 242]}, "(ζ, ζ, ζ)": {"ζ = 0": [0, 0, 0, 96, 96, 96, 107, 107, 128, 128, 128, 158, 158, 158, 186, 186, 186, 227, 227, 227, 230, 264, 264, 264], "ζ = 1/8*": [22, 22, 51, 97, 97, 103, 109, 109, 129, 129, 129, 157, 157, 159, 186, 189, 189, 224, 225, 225, 228, 261, 262, 262], "ζ = 1/4*": [43, 43, 95, 95, 98, 115, 115, 119, 131, 136, 136, 154, 154, 162, 185, 195, 195, 216, 220, 220, 222, 254, 257, 257], "ζ = 3/8*": [60, 60, 88, 88, 122, 122, 131, 134, 141, 142, 142, 153, 153, 164, 183, 200, 200, 202, 215, 215, 216, 246, 251, 251], "ζ = 1/2": [69, 69, 82, 82, 126, 126, 135, 140, 141, 141, 156, 156, 159, 169, 181, 188, 200, 200, 213, 215, 215, 242, 248, 248]}}, "density_of_states": {"bin_width_cm-1": 20, "percent_of_modes": [0, 0, 1, 3, 7, 10, 18, 11, 7, 12, 16, 5, 9, 0]}, "mean_frequency_cm-1": 163, "mean_frequency_by_element_cm-1": {"Pt": 128, "Cu": 168}, "debye_temperature_of_the_mean_frequency_K": 313, "widest_gap_cm-1": 0, "zero_point_energy_meV_per_atom": 30.3, "vibrational_free_energy_meV_per_atom": {"50 K": 30, "100 K": 27, "200 K": 8, "298 K": -21, "600 K": -154, "1000 K": -390}, "vibrational_entropy_J_per_K_mol_atoms": {"50 K": 2.6, "100 K": 10.5, "200 K": 24.0, "298 K": 33.1, "600 K": 50.0, "1000 K": 62.7}, "isochoric_heat_capacity_J_per_K_mol_atoms": {"50 K": 6.6, "100 K": 16.0, "200 K": 22.1, "298 K": 23.6, "600 K": 24.6, "1000 K": 24.8}, "isochoric_specific_heat_at_298_K_J_per_g_K": 0.295, "mean_on_site_force_constant_N_per_m": {"Pt": 225, "Cu": 115}, "rms_displacement_along_one_axis_at_298_K_Å": {"Pt": 0.064, "Cu": 0.08}, "rms_displacement_along_one_axis_at_0_K_Å": {"Pt": 0.028, "Cu": 0.042}}, "ground_state": {"method": "r²SCAN", "program": "dft", "energy_above_hull_meV_per_atom": 0, "magnetic_order": "none"}, "notes_on_the_results": {"notes": ["The zone's boundary is listed only where a wave doubles the cell. The softest mode there has 56% of its kinetic energy on Pt and 44% on Cu, and moves the atoms mostly across the wavevector. Pt moves furthest.", "The spectrum has no gap wider than 6 cm⁻¹."]}, "run_times": {"this_property": ["r²SCAN single point (8 atoms, 1,024 k-points): 17 s on 4 vCPUs (Intel Xeon).", "r²SCAN single point, 19 runs: from 30 s (8 atoms, 1,024 k-points) to 7.8 min (32 atoms, 256 k-points) on 16 vCPUs, summing to 67 min.", "phonopy, phonon spectrum and thermal properties from given force constants (8 atoms): 2 s on 4 vCPUs (AMD EPYC).", "phonopy, phonon density of states from given force constants (8 atoms): 2 s on 4 vCPUs (AMD EPYC).", "phonopy, phonon dispersion from given force constants (8 atoms): 2 s on 4 vCPUs (AMD EPYC).", "Together these used 18 vCPU-hours."]}}